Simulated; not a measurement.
{"formula": "La9CSb5O4", "space_group": "P4/n", "property": "electric field gradients and quadrupole couplings", "method": {"name": "r²SCAN+rVV10", "program": "dft", "known_error": "In our tests on 74 crystals, 83 quadrupole couplings of various elements lay typically 10% from the measured ones, and within 25% four times in five, though small ones can be far off."}, "notes": ["The gradients are for atoms at rest. Vzz is the tensor's principal value of largest size. A coupling is the size of eQVzz/h, for the isotope's tabulated quadrupole moment Q (Stone, IAEA, INDC(NDS)-0833, 2021). A site's number counts its element's sites in the structure's order.", "Spin–orbit coupling is left out, which can move the gradients at and beside Sb. In our tests it moved some heavy elements' by next to nothing, and Bi's in Bi₂Se₃ by over half.", "At La1, La2, La3 and O, a coarser mesh of k-points may change the gradient by up to a quarter, or by 0.04 × 10²¹ V/m² where it is small."], "caution": "Some of these results are doubtful; see the notes after them.", "structure": {"origin_choice": 2, "cell": {"a": 10.494, "c": 9.477}, "sites": [["La", "2c", 0.25, 0.25, 0.182], ["La", "8g", 0.0235, 0.1711, 0.503], ["La", "8g", 0.046, 0.6458, 0.1603], ["C", "2c", 0.25, 0.25, 0.4316], ["Sb", "2c", 0.25, 0.25, 0.8178], ["Sb", "8g", 0.0561, 0.6522, 0.8019], ["O", "8g", 0.0236, 0.6281, 0.402]], "relaxed_in": "r²SCAN+rVV10", "starting_structure": "a calculated one from the Materials Project"}, "values": {"sites": {"La1": {"Vzz_1e21_V_per_m2": -14.4, "asymmetry": 0.0, "isotope": "139La", "quadrupole_coupling_size_MHz": 71.7, "highest_NQR_line_MHz": 15.4}, "La2": {"Vzz_1e21_V_per_m2": -18.7, "asymmetry": 0.73, "isotope": "139La", "quadrupole_coupling_size_MHz": 93.0, "highest_NQR_line_MHz": 18.8}, "La3": {"Vzz_1e21_V_per_m2": -12.4, "asymmetry": 0.17, "isotope": "139La", "quadrupole_coupling_size_MHz": 61.7, "highest_NQR_line_MHz": 13.2}, "C": {"Vzz_1e21_V_per_m2": null}, "Sb1": {"Vzz_1e21_V_per_m2": 7.3, "asymmetry": 0.0, "Vzz_axis": "along c (along its bonds to C and La)", "isotope": "121Sb", "quadrupole_coupling_size_MHz": 95.9, "highest_NQR_line_MHz": 28.8}, "Sb2": {"Vzz_1e21_V_per_m2": 1.88, "asymmetry": 0.9, "Vzz_axis": "at right angles to c (towards a neighbouring La)", "isotope": "121Sb", "quadrupole_coupling_size_MHz": 24.7, "highest_NQR_line_MHz": 6.63}, "O": {"Vzz_1e21_V_per_m2": 0.88, "asymmetry": 0.85, "isotope": "17O", "quadrupole_coupling_size_MHz": 0.544, "highest_NQR_line_MHz": 0.147}}}, "ground_state": {"method": "r²SCAN+rVV10", "program": "dft", "energy_above_hull_meV_per_atom": 12, "magnetic_order": "none"}, "notes_on_the_results": {"notes": ["In 10²¹ V/m², Vzz comes out as +0.1 (asymmetry 0.00) at C. That isn't given as a value, since it changes much with the k-points.", "At Sb1, a coarser mesh of k-points changes the gradient by 10%.", "At Sb2, a coarser mesh of k-points changes the gradient by 7%.", "By Löwdin's projections, Sb1's p orbital along the axis of Vzz holds 1.28 electrons, and the two across it 1.32 each on average; Sb2's p orbital along the axis of Vzz holds 1.32 electrons, and the two across it 1.35 each on average. These counts move charge from anions to cations, so they compare only between sites with like neighbours, and to about 0.03 electron. In our tests an imbalance of under 0.2 electron followed the gradient poorly.", "Where the asymmetry is near 1, Vzz's sign and axis say little."]}, "run_times": {"this_property": ["r²SCAN+rVV10 single point with electric field gradients, 2 runs (38 atoms): 32 s (54 k-points) and 59 s (96 k-points) on 16 vCPUs (AMD EPYC).", "r²SCAN+rVV10 single point (38 atoms, 96 k-points): 87 s on 16 vCPUs (AMD EPYC).", "Together these used 47 vCPU-minutes."]}}